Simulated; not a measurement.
{"formula": "Ge2B2O5", "space_group": "P1", "property": "relaxed structure and formation energy", "method": {"name": "r²SCAN", "program": "dft", "known_error": "On oxides and halides in our tests, it missed measured formation enthalpies by 0.07 eV per atom and volumes by 1% on average. Its competing phases and elements may have used any of our builds. Put on one zero, their energies agreed within 0.13 meV per atom in nine of ten, but about one magnetic run in fifty ended in another state."}, "notes": ["A learned potential took the relaxation's first steps, and DFT finished it. No distortion of lower symmetry was looked for, except any that an order of spins or orbitals brings, so the crystal may be unstable against one.", "The hull is built from a list of measured and predicted phases of these elements, in the same method. Most of those were relaxed by a learned potential and then loosely by DFT, which in a few left the potential's cell as it was.", "A label such as Ge1 counts that element's sites, in the structure's order.", "Our list of phases has no other structure of this formula, so none was compared.", "The gap in r²SCAN is typically 20 to 30% too narrow, by our tests."], "values": {"formation_energy_eV_per_atom": -1.919, "energy_above_hull_meV_per_atom": 100, "cohesive_energy_eV_per_atom": 5.74, "band_gap_eV": 3.62, "gap_is_direct": false, "least_direct_gap_eV": 3.69, "density_g_per_cm3": 3.73, "volume_Å3_per_atom": 12.22, "magnetic_order": "none", "dimensions_of_bonding": 3, "is_polar": true, "nearest_neighbours_Å": {"B–O": 1.36, "Ge–O": 1.88}, "neighbours": {"Ge1": "4 O (3 at 1.93 to 2.01 and 1 at 2.65 Å) [GeO₃ trigonal pyramid; 1 more O at 2.93 Å]", "Ge2": "3 O (1 at 1.90, 1 at 1.95 and 1 at 2.05 Å) [GeO₃ trigonal pyramid]", "Ge3": "4 O (3 at 2.01 to 2.08 and 1 at 2.64 Å) [GeO₃ trigonal pyramid; 2 more O at 2.89 to 2.94 Å]", "Ge4": "6 O (3 at 1.96 to 2.12, 1 at 2.41 and 2 at 2.72 to 2.76 Å) [2 more O at 3.29 to 3.31 Å]", "Ge5": "4 O (2 at 1.88 to 2.01, 1 at 2.30 and 1 at 2.71 Å, the nearest two 86° apart) [GeO₄, all to one side, with angles of 74 to 133°; 2 more O at 2.95 to 3.01 Å]", "Ge6": "5 O (3 at 1.93 to 2.11 and 2 at 2.72 to 2.78 Å) [GeO₃ trigonal pyramid; 1 more O at 3.16 Å]", "B1 and B4": "3 O at 1.36 to 1.38 Å", "B2, B3, B5 and B6": "4 O at 1.44 to 1.50 Å", "O1, O2 and O12": "1 B at 1.48 to 1.49 Å and 2 Ge at 1.93 to 2.01 Å", "O3": "2 B at 1.37 and 1.46 Å (124° apart) and 2 Ge at 2.64 and 2.71 Å", "O4 and O8": "2 B at 1.36 to 1.45 Å (118 to 124° apart)", "O5, O6, O7 and O11": "2 B at 1.46 to 1.50 Å (113 to 127° apart) and 1 Ge at 2.04 to 2.11 Å", "O9": "1 B at 1.37 Å and 2 Ge at 1.88 and 2.72 Å", "O10": "2 B at 1.38 and 1.44 Å (122° apart) and 1 Ge at 2.72 Å", "O13": "1 B at 1.49 Å and 3 Ge (1 at 2.05, 1 at 2.12 and 1 at 2.30 Å)", "O14": "3 Ge (1 at 1.97 and 2 at 2.01 Å)", "O15": "1 B at 1.37 Å and 3 Ge (1 at 1.90, 1 at 2.41 and 1 at 2.65 Å)"}, "shortest_distances_of_other_pairs_Å": {"Ge–B": 2.76, "Ge–Ge": 3.26}, "lowest_mixture_of_other_formulas": [{"formula": "B2O3", "space_group": "P3_121", "share_of_atoms": 0.556, "formation_energy_eV_per_atom": -2.544, "structure_is_from": "the Materials Project"}, {"formula": "GeO2", "space_group": "P4_2/mnm", "share_of_atoms": 0.333, "formation_energy_eV_per_atom": -1.818, "structure_is_from": "the Materials Project"}, {"formula": "Ge", "share_of_atoms": 0.111}], "energy_above_that_mixture_meV_per_atom": 100}, "structure": {"cell": {"a": 6.598, "b": 7.088, "c": 7.686, "alpha": 76.7, "beta": 77.34, "gamma": 72.99}, "sites": [["Ge", "1a", 0, 0, 0], ["Ge", "1a", 0.0089, 0.0048, 0.5608], ["Ge", "1a", 0.1964, 0.4767, 0.3283], ["Ge", "1a", 0.5742, 0.9686, 0.8607], ["Ge", "1a", 0.6972, 0.4609, 0.6096], ["Ge", "1a", 0.7679, 0.4244, 0.1838], ["B", "1a", 0.0496, 0.6087, 0.7993], ["B", "1a", 0.1962, 0.2749, 0.699], ["B", "1a", 0.2046, 0.3166, 0.0078], ["B", "1a", 0.5095, 0.8182, 0.4039], ["B", "1a", 0.5388, 0.1186, 0.1699], ["B", "1a", 0.5529, 0.1175, 0.4889], ["O", "1a", 0.0129, 0.235, 0.0799], ["O", "1a", 0.0551, 0.1361, 0.7403], ["O", "1a", 0.0743, 0.4855, 0.6781], ["O", "1a", 0.1238, 0.5327, 0.96], ["O", "1a", 0.3227, 0.229, 0.8467], ["O", "1a", 0.3331, 0.2558, 0.521], ["O", "1a", 0.3383, 0.2793, 0.1468], ["O", "1a", 0.4924, 0.9245, 0.2339], ["O", "1a", 0.5086, 0.62, 0.4498], ["O", "1a", 0.542, 0.9111, 0.531], ["O", "1a", 0.6438, 0.1731, 0.2977], ["O", "1a", 0.6868, 0.1083, 0.9946], ["O", "1a", 0.686, 0.139, 0.6125], ["O", "1a", 0.9134, 0.4036, 0.3877], ["O", "1a", 0.9455, 0.8077, 0.7632]], "relaxed_in": "r²SCAN", "before_relaxation": {"source": "a guess, made by putting other elements into another crystal's structure, and relaxing or resizing it with learned potentials", "space_group": "P1", "cell": {"a": 6.67, "b": 7.034, "c": 7.685, "alpha": 76.07, "beta": 77.31, "gamma": 74.25}, "sites": [["Ge", "1a", 0, 0, 0], ["Ge", "1a", 0.0184, 0.0021, 0.5574], ["Ge", "1a", 0.2189, 0.4746, 0.3216], ["Ge", "1a", 0.5798, 0.9756, 0.8565], ["Ge", "1a", 0.7238, 0.4565, 0.6054], ["Ge", "1a", 0.7907, 0.429, 0.1787], ["B", "1a", 0.0686, 0.6041, 0.7914], ["B", "1a", 0.2127, 0.2697, 0.6938], ["B", "1a", 0.2192, 0.3141, 0.0036], ["B", "1a", 0.5309, 0.8132, 0.401], ["B", "1a", 0.5493, 0.1207, 0.1658], ["B", "1a", 0.5661, 0.1181, 0.4836], ["O", "1a", 0.0255, 0.2345, 0.0754], ["O", "1a", 0.0678, 0.1309, 0.7381], ["O", "1a", 0.098, 0.4802, 0.6703], ["O", "1a", 0.1468, 0.5309, 0.9506], ["O", "1a", 0.3356, 0.2236, 0.844], ["O", "1a", 0.3476, 0.2489, 0.5164], ["O", "1a", 0.3491, 0.2752, 0.1441], ["O", "1a", 0.5073, 0.9216, 0.2313], ["O", "1a", 0.5359, 0.6111, 0.4464], ["O", "1a", 0.5612, 0.9076, 0.5273], ["O", "1a", 0.6533, 0.1787, 0.2919], ["O", "1a", 0.6942, 0.1158, 0.9888], ["O", "1a", 0.6967, 0.144, 0.6072], ["O", "1a", 0.9361, 0.4046, 0.381], ["O", "1a", 0.9574, 0.7995, 0.7559]]}}, "notes_on_the_results": {"notes": ["Through its 3 to 6 O, each Ge shares edges with 1 to 2 Ge and 0 to 2 B, and corners with 1 to 2 Ge (Ge–O–Ge 100 to 125°) and 3 to 5 B. Through its 3 to 4 O, each B shares an edge with 0 to 1 Ge, and corners with 3 to 6 Ge and 2 to 3 B (B–O–B 113 to 127°).", "The formation energy is relative to diamond Ge, α-rhombohedral B and O₂ molecules.", "The relaxed crystal is itself among the listed phases, one built by analogy with a form of Pb₂B₂O₅.", "No moments survive from a start with parallel spins.", "The band gap is indirect, from a point near k = (0.31, 0.04, 0.4) to the zone-boundary point k = (0, 0.5, 0). The least direct gap lies at the zone-boundary point k = (0, 0.5, 0). Here k is in the reciprocal axes of the conventional cell."]}, "run_times": {"relaxation_and_ground_state": ["The learned potential PET-MAD, first guess at the structure, which DFT may not use (27 atoms): 34 s on 4 vCPUs (AMD EPYC).", "r²SCAN single point, 2 runs (27 atoms): 17 s (36 k-points, spin-polarised) and 24 s (120 k-points) on 16 vCPUs (AMD EPYC).", "r²SCAN relaxation (27 atoms, 36 k-points, 7 steps): 27 s on 16 vCPUs (AMD EPYC).", "r²SCAN single point with band energies, 3 runs (27 atoms, 36 k-points): from 20 s (bands at 38 k-points) to 44 s (bands at 145 k-points) on 16 vCPUs (AMD EPYC), summing to 84 s.", "Together these used 43 vCPU-minutes."]}}